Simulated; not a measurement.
{"formula": "BaLa2MgRu", "space_group": "P4/mmm", "property": "orbital make-up of the electronic states", "method": {"name": "r²SCAN, with Löwdin's projections of the states", "program": "our DFT code", "known_error": "In our tests on 61 crystals, our DFT code and VASP agreed within 0.05 eV on a centre and 1 point on a share nine times in ten, but another choice of orbitals often changes a share by 10 to 60% of itself, and typically moves a centre by 0.1 eV, or by 0.3 for an early metal's d and 0.7 for a metal's p."}, "notes": ["Our DFT code projects the states on free atoms' orbitals, made orthogonal by Löwdin's method, and our own script averages over energy, so counts and shares are approximate.", "A shell's centre is the mean energy of the middle 80% of its filled states, over all its element's atoms, and its marks are the means around their 10% and 90% points. Its count includes its share of the bonds, so a formally empty shell has one too.", "Energies are from the Fermi level, and states are counted down to −12 eV, or −17 for Ba 5p and La 5d. A shell may have gaps between its marks, so its centre is a mean and needn't be a level. Weight in a distant band can pull a mark far out, and the centre too.", "Densities of states are of both spins, and are converged to about 5%, except beside narrow peaks and in dips. Those at the Fermi level are averaged over about 0.1 eV, so beside a steep edge they take in its tail.", "The rest of the states lies in shells that aren't named, such as most elements' outer s, or in no orbital, as between the atoms. Most metals' empty p shells aren't projected on, so their neighbours' counts and shares take in part of that weight.", "The empty d shell of Ba is projected on for the shares, and not for the counts.", "The d shells of Ba and La are wide enough to take in part of the neighbours' states, so their weight in the filled states and at the Fermi level can be too high.", "The f shell of La is empty in the free atom, so its count is mixed in from other states, and its weight in the filled states and at the Fermi level depends much on the projection.", "These states are calculated without spin–orbit coupling, which would split Ba 5p."], "structure": {"cell": {"a": 5.46, "c": 5.666}, "sites": [["Ba", "1a", 0, 0, 0], ["La", "2e", 0, 0.5, 0.5], ["Mg", "1c", 0.5, 0.5, 0], ["Ru", "1d", 0.5, 0.5, 0.5]], "relaxed_in": "r²SCAN", "starting_structure": "a calculated one from the Alexandria database"}, "values": {"filled_shells": {"Ba 5p": {"electrons_per_atom": 5.9, "centre_eV": -14.41, "lower_mark_eV": -14.5, "upper_mark_eV": -14.4}, "La 5d": {"electrons_per_atom": 2.5, "centre_eV": -1.58, "lower_mark_eV": -3.0, "upper_mark_eV": -0.3}, "La 4f": {"electrons_per_atom": 0.2, "centre_eV": -1.42, "lower_mark_eV": -2.5, "upper_mark_eV": -0.3}, "Ru 4d": {"electrons_per_atom": 7.5, "centre_eV": -2.14, "lower_mark_eV": -2.8, "upper_mark_eV": -1.0}}, "states_at_the_fermi_level_per_eV_per_atom": 0.7, "mean_states_per_eV_per_atom_in_ranges_from_the_fermi_level": {"−1.5 to 0 eV": 0.84, "−0.3 to 0 eV": 0.84, "0 to 0.3 eV": 0.63, "0 to 1.5 eV": 1.09}, "shares_at_the_fermi_level_percent": {"La 5d": 34, "Ba 5d": 30, "Ru 4d": 8, "La 4f": 4, "the rest": 24}, "states_at_the_fermi_level_per_eV_per_atom_of_its_element": {"Ba 5d": 1.06, "La 5d": 0.6, "La 4f": 0.067, "Ru 4d": 0.29}}, "ground_state": {"method": "r²SCAN", "program": "our DFT code", "energy_above_hull_meV_per_atom": 65, "magnetic_order": "none"}, "notes_on_the_results": {"notes": ["Within 1.5 eV of the Fermi level the density of states, per eV and atom and averaged over about 0.1 eV, is highest (1.83) at the upper end of that range. Within 1.5 eV of the Fermi level it is lowest (0.54) at −1.20 eV."]}, "run_times": {"this_property": ["Our DFT code, r²SCAN single point with density of states, 2 runs (5 atoms, 7×7×7 k-mesh, 12×12×12 k-mesh for the density of states): 33 to 49 s each on 4 vCPUs (AMD EPYC).", "Of these, the runs added for the analysis of the shells (methods run: r²SCAN) used 3.3 vCPU-minutes.", "Of these, the runs added for the analysis of the Fermi level (methods run: r²SCAN) used 2.2 vCPU-minutes.", "A calculation may also rest on runs that weren't added for it."]}}